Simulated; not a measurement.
{"material": "amorphous In₅₇Mg₃₀Al₁₃ oxide", "nominal_atomic_percent": {"Al": 5.53, "In": 24.26, "Mg": 12.77, "O": 57.45}, "how_its_cells_were_made": "The learned potential PET-MAD-S 1.6 cooled 6 melts of about 101 atoms (starting temperature 3000 to 3400 K) at 65 to 75 K/ps, with its pressure corrected to DFT's, to 45% of their starting temperature, and then to 300 K in a few ps. VASP, in r²SCAN+rVV10 without spin, then relaxed each glass's atoms and volume at 0 K. Springs kept the hot anions from pairing. So fast a quench leaves more disorder than a real glass has, and the composition may really crystallise or unmix.", "cell": "Number 1 of 6. One cell's values scatter about the glass's.", "atoms_in_the_cell": {"Al": 6, "In": 24, "Mg": 13, "O": 58}, "structure": {"method": "A learned potential's quench, last relaxed in r²SCAN+rVV10 by our DFT code.", "cubic_cell_side_angstrom": 10.864, "positions_angstrom": {"Al": [[4.87, 6.02, 6.04], [2.59, 4.1, 7.19], [10.03, 5.26, 3.83], [7.6, 4.43, 2.17], [4.03, 10.77, 8.55], [9.49, 1.07, 6.23]], "In": [[9.98, 5.94, 0.6], [9.99, 1.78, 10.77], [2.49, 0.28, 0.73], [7.72, 9.96, 2.17], [2.35, 2.94, 2.32], [6.46, 9.99, 5.11], [6.19, 1.87, 6.72], [0.22, 8.32, 2.67], [0.96, 6.83, 8.25], [10.27, 3.95, 8.26], [0.46, 2.95, 5.27], [5.53, 3.63, 4.28], [9.93, 8.95, 10.47], [3.49, 8.66, 6.32], [2.65, 7.31, 0.64], [8.28, 7.05, 8.65], [8.88, 7.74, 5.4], [2.65, 5.77, 4.08], [5.78, 7.51, 3.24], [7.72, 0.24, 8.96], [10.72, 0.62, 2.74], [2.92, 0.91, 5.38], [5.4, 9.42, 0.07], [7.06, 4.17, 9.44]], "Mg": [[5.91, 8.46, 8.01], [4.54, 2.65, 9.3], [5.31, 0.67, 2.82], [7.94, 4.54, 6.12], [0.75, 9.52, 5.97], [1.86, 4.46, 10.04], [1.37, 1.12, 8.13], [3.07, 9.29, 3.08], [6.73, 6.66, 0.47], [6.9, 2.08, 0.71], [4.57, 4.68, 1.24], [8.19, 2.14, 3.58], [4.38, 6.13, 9.23]], "O": [[0.06, 0.29, 6.81], [2.46, 6.49, 9.59], [0.04, 5.21, 9.83], [8.02, 2.18, 9.82], [9.72, 10.83, 9.74], [2.23, 7.38, 2.82], [3.49, 9.28, 1.01], [5.85, 3.55, 7.83], [1.59, 1.83, 3.94], [8.93, 1.49, 1.7], [8.94, 4.04, 3.23], [2.81, 10.76, 7.29], [4.36, 9.18, 9.17], [2.51, 4.47, 0.97], [10.16, 8.01, 8.5], [4.61, 7.03, 7.42], [4.98, 9.61, 3.52], [5.55, 3.44, 10.8], [4.27, 7.13, 4.72], [5.49, 0.95, 8.54], [3.31, 4.08, 8.76], [6.42, 6.25, 9.4], [1.63, 7.88, 6.63], [3.5, 4.87, 5.9], [5.23, 9.77, 6.66], [7.48, 8.47, 4.04], [8.2, 4.65, 0.53], [3.9, 4.3, 3.18], [10.02, 6.48, 2.61], [7.53, 7.93, 6.91], [3.04, 0.95, 9.68], [1.37, 10.11, 2.33], [6.4, 5.7, 2.3], [0.83, 4.63, 4.05], [6.6, 2.97, 2.5], [9.67, 9.65, 1.72], [4.83, 1.64, 5.01], [0.45, 2.5, 9.3], [3.7, 1.38, 2.02], [2.06, 2.49, 6.65], [4.58, 6.5, 0.43], [9.36, 5.75, 5.36], [10.4, 8.84, 4.61], [7.09, 9.23, 9.45], [0.54, 7.74, 0.54], [8.62, 7.32, 10.75], [6.54, 8.35, 1.44], [7.28, 2.87, 5.25], [7.9, 0.48, 6.81], [2.43, 9.83, 4.86], [8.49, 4.98, 8.04], [6.28, 0.24, 1.0], [9.7, 2.84, 6.57], [7.16, 0.42, 3.69], [6.28, 5.36, 5.32], [9.8, 1.34, 4.48], [1.01, 4.91, 7.26], [0.89, 1.7, 1.16]]}}, "density": {"method": "The volume that VASP's r²SCAN+rVV10 gave after the learned potential's quench.", "known_error": "It was 4% from the measured density (root mean square) in 45 oxide glasses and dense films.", "g_per_cm3": 5.39}, "thermal_conductivity": {"method": "Calculated by the harmonic theory of Allen and Feldman, in r²SCAN+rVV10 without spin, by our plane-wave PAW DFT code. That relaxed the cell's atoms again at its volume, to 0.003 eV/Å, and found its force constants by perturbation theory, at 500 eV and Γ. They were interpolated to 4×4×4 wavevectors, with the long-ranged forces of the Born charges. A mode's diffusivity sums its couplings to the others by the heat flux, and we gave that sum's delta function a Gaussian's standard deviation of 1.1 meV, which is four spacings of the lower half of the modes. The modes have Bose–Einstein statistics, and the structure is frozen at every temperature. Anharmonicity, the long free paths of sound waves, any electrons' heat and a film's interfaces are left out.", "known_error": "It usually reads low, and it failed its check on films. For about 55 bulk oxide glasses at room temperature, it gave a median 0.8 of the measured value, and 0.65 to 1.1 for eight in ten. About a quarter of those were measured as diffusivities, which we multiplied by our own heat capacities. For 19 oxide and nitride films the median was 0.8 too, but that range was 0.5 to 1.6, and it predicted the changes between one laboratory's films no better than assuming none. In–Zn and In–Ga–Zn oxides read 0.45 to 0.75, and no oxide of Hf or Zr could be checked. Other temperatures are nearly unchecked, and the cold values can be much lower still, as Si₃N₄'s was at 100 K.", "at_300_k_w_per_m_k": 0.773, "along_x_y_and_z_at_300_k_w_per_m_k": [0.767, 0.769, 0.783], "by_temperature_w_per_m_k": {"100 K": 0.395, "150 K": 0.543, "200 K": 0.649, "250 K": 0.722, "300 K": 0.773, "400 K": 0.834, "500 K": 0.867, "600 K": 0.887}}, "dielectric_response": {"method": "Perturbation theory in r²SCAN+rVV10 by our DFT code, on a shifted 2×2×2 mesh, with the ions' part from the harmonic modes at Γ. One soft mode can dominate that part in a cell.", "known_error": "These weren't themselves checked against measurements. In 356 oxide cells both constants were a median 2% above those of a method in VASP, whose static constant erred by about 25% against measured oxides. That one was 1.6 to 1.8 times too high for five of nine films with much La or Zr, and only 0.4 to 0.6 of the four highest measured constants, those of Nb₂O₅, SrTa₂O₆, LaLuO₃ and a bismuth borate.", "electronic_dielectric_constant": 3.8, "static_dielectric_constant": 12.5, "mean_born_charges_e": {"Al": 2.62, "In": 3.1, "Mg": 2.07, "O": -2.02}}, "run_times": ["r²SCAN+rVV10 relaxation, perturbation theory with a field and Allen–Feldman sums in our DFT code (101 atoms): 561 s on 16 vCPUs (AMD EPYC)."]}